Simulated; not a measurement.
{"formula": "InTaTeO5(TeO3)", "space_group": "Pca2_1", "property": "refractive index and optical absorption", "method": {"name": "r²SCAN by independent particles, moved to HSE06's gap, without excitons, local fields, phonons or spin–orbit coupling", "program": "dft", "known_error": "In our tests on 54 crystals with direct gaps over 1.2 eV, it missed the refractive index measured below the gap by 3% on average, while Abbe numbers were about a quarter too high, and absorption near the edge was often only half the measured."}, "notes": ["If p, d or f levels of Te form a band edge, spin–orbit coupling mixes them, which can brighten a weak or forbidden transition, though not one that parity forbids, and can shrink the spread between polarisations.", "The onsets share the error of HSE06's gap. In our tests on 25 oxides of early transition metals to which it gave 2 to 4 eV, HSE06 missed the measured gap, mostly an edge of absorption, by 0.4 eV on average, and was usually too wide.", "The remaining notes are on the crystal's structure and ground state.", "The gap in r²SCAN is typically 20 to 30% too narrow, by our tests."], "values": {"refractive_index_at_long_wavelengths": 2.13, "electronic_permittivity": 4.55, "refractive_index_at_589_nm": 2.19, "refractive_index_at_589_nm_by_polarisation": {"along a": 2.25, "along b": 2.14, "along c": 2.19}, "birefringence_at_long_wavelengths": 0.102, "birefringence_at_589_nm": 0.112, "abbe_number": 28, "onset_of_direct_absorption_at_1_per_μm_eV": 4.72, "onset_above_band_gap_eV": 0.83, "onset_of_direct_absorption_at_10_per_μm_eV": 5.1, "direct_absorption_at_589_nm_per_μm": 0, "efficiency_of_an_ideal_solar_cell_0.5_μm_thick_by_direct_absorption_percent": 0.0}, "structure": {"cell": {"a": 7.605, "b": 10.909, "c": 7.695}, "sites": [["In", "4a", 0.0045, 0.0124, 0], ["Ta", "4a", 0.019, 0.5029, 0.4987], ["Te", "4a", 0.208, 0.7479, 0.1475], ["Te", "4a", 0.2353, 0.2157, 0.2422], ["O", "4a", 0.0175, 0.536, 0.2571], ["O", "4a", 0.0512, 0.1258, 0.7005], ["O", "4a", 0.0627, 0.0905, 0.2709], ["O", "4a", 0.0646, 0.6769, 0.9736], ["O", "4a", 0.0812, 0.673, 0.5634], ["O", "4a", 0.1882, 0.162, 0.989], ["O", "4a", 0.2427, 0.4517, 0.0077], ["O", "4a", 0.2487, 0.8962, 0.5171]], "relaxed_in": "r²SCAN", "starting_structure": "a guess, made by putting other elements into another crystal's structure, and relaxing or resizing it with learned potentials"}, "ground_state": {"method": "r²SCAN", "program": "dft", "energy_above_hull_meV_per_atom": 2, "magnetic_order": "none"}, "notes_on_the_results": {"notes": ["Every transition is moved up by 0.98 eV, which makes the least direct gap 3.89 eV, as in HSE06. That is also its band gap.", "The transition across r²SCAN's least direct gap, at Γ, is forbidden or nearly so: its Kane energy 2|p|²/m is under 0.01 eV. The first transition at that point whose mean Kane energy is 1 eV or more lies 1.19 eV higher.", "Direct absorption that is under 1 per μm, but can still matter in a thick piece, begins at the least direct gap of 3.89 eV.", "Some polarisation reaches 1 per μm at 4.70 eV, and at 4.94 eV all of them do, a spread of 0.24 eV. By axis, it is first reached at 4.94 eV along a, 4.70 eV along b and 4.82 eV along c.", "Up to 11 eV, the mean ε₂, smoothed by 0.1 eV, has a peak of 7.3 at 6.4 eV."]}, "run_times": {"this_property": ["HSE06 single point with band energies (48 atoms, 3×3×3 k-mesh, bands at 3 k-points): 2.1 min on 32 vCPUs (Intel Xeon).", "r²SCAN single point with independent-particle optics (48 atoms, 36 k-points, 18-point k-mesh for the optics, 371 bands, k·p interpolation between the k-points): 2.5 min on 16 vCPUs (Intel Xeon).", "r²SCAN single point with independent-particle optics (48 atoms, 36 k-points, 1 k-point for the optics, 94 empty bands): 62 s on 16 vCPUs (Intel Xeon).", "Together these used 2.1 vCPU-hours."]}}